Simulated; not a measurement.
{"formula": "CaPd4Ag8", "space_group": "I4/mmm", "property": "electric field gradients and quadrupole couplings", "method": {"name": "r²SCAN", "program": "our DFT code", "known_error": "In our tests on 74 crystals, 83 quadrupole couplings of various elements lay typically 10% from the measured ones, and within 25% four times in five, though small ones can be far off."}, "notes": ["The gradients are for atoms at rest. Vzz is the tensor's principal value of largest size. A coupling is the size of eQVzz/h, for the isotope's tabulated quadrupole moment Q (Stone, IAEA, INDC(NDS)-0833, 2021). A site's number counts its element's sites in the structure's order.", "The gradient at Pd is what is left of large parts that cancel. In our repeats of gradients over 0.3 × 10²¹ V/m² that passed our other checks, our DFT code's and VASP's sizes differed by over a quarter at 3 of 36 sites of Pd and 12 of 55 of Pt."], "caution": "Some of these results are doubtful; see the notes after them.", "structure": {"cell": {"a": 9.288, "c": 5.437}, "sites": [["Ca", "2a", 0, 0, 0], ["Pd", "8f", 0.25, 0.25, 0.25], ["Ag", "8i", 0.3472, 0, 0], ["Ag", "8j", 0.2806, 0.5, 0]], "relaxed_in": "r²SCAN", "starting_structure": "a calculated one from the Alexandria database"}, "values": {"sites": {"Ca": {"Vzz_1e21_V_per_m2": 0.56, "asymmetry": 0.0, "Vzz_axis": "along c", "isotope": "43Ca", "quadrupole_coupling_size_MHz": 0.551, "highest_NQR_line_MHz": 0.118}, "Pd": {"Vzz_1e21_V_per_m2": -4.71, "asymmetry": 0.73, "isotope": "105Pd", "quadrupole_coupling_size_MHz": 75.1, "highest_NQR_line_MHz": 20.8}, "Ag1": {"Vzz_1e21_V_per_m2": 6.27, "asymmetry": 0.94}, "Ag2": {"Vzz_1e21_V_per_m2": -8.65, "asymmetry": 0.33}}}, "ground_state": {"method": "r²SCAN", "program": "our DFT code", "energy_above_hull_meV_per_atom": 48, "magnetic_order": "none"}, "notes_on_the_results": {"notes": ["At Ca, a coarser mesh of k-points changes the gradient by 10%.", "At Pd, Ag1 and Ag2, a coarser mesh of k-points may change the gradient by up to a quarter, or by 0.04 × 10²¹ V/m² where it is small.", "Where the asymmetry is near 1, Vzz's sign and axis say little."]}, "run_times": {"this_property": ["Our DFT code, r²SCAN single point with electric field gradients (13 atoms, 864 k-points): 17 s on 16 vCPUs (Intel Xeon).", "Our DFT code, r²SCAN single point with electric field gradients (13 atoms, 384 k-points): 51 s on 4 vCPUs (Intel Xeon).", "Together these used 7.9 vCPU-minutes."]}}